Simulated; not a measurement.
{"formula": "C12H21NO2", "space_group": "P-1", "property": "refractive index and optical absorption", "method": {"name": "r²SCAN+rVV10 by independent particles, moved to HSE06's gap, without excitons, local fields, phonons or spin–orbit coupling", "program": "dft", "known_error": "In our tests on three crystals of molecules or rare-gas atoms the refractive index was 6 to 9% too high, partly because their relaxed cells are denser than the measured ones."}, "notes": ["Local fields, which are strong in a molecule or a molecular ion, would lower the index most along its bonds, and can halve the birefringence, though they hardly changed a carbonate's.", "The onsets rest on HSE06's gap, which is too narrow in such crystals, and leave out excitons, which lower a real edge and so take back much of that error, or reverse it. In our two tests, that gap lay 0.3 and 0.4 eV above the measured edge of absorption.", "Coordinates of k are in the reciprocal axes of the conventional cell.", "The remaining notes are on the crystal's structure and ground state.", "In a crystal of molecules, the gap in r²SCAN+rVV10 was typically 35 to 45% narrower than by G₀W₀ in our tests."], "structure": {"cell": {"a": 5.369, "b": 8.069, "c": 13.737, "alpha": 96.32, "beta": 99.91, "gamma": 104.83}, "sites": [["C", "2i", 0.0427, 0.1022, 0.1478], ["C", "2i", 0.0836, 0.9397, 0.1835], ["C", "2i", 0.206, 0.3754, 0.0715], ["C", "2i", 0.2123, 0.1947, 0.0838], ["C", "2i", 0.258, 0.6701, 0.6076], ["C", "2i", 0.2577, 0.3983, 0.6871], ["C", "2i", 0.3041, 0.0937, 0.3627], ["C", "2i", 0.3374, 0.5037, 0.1692], ["C", "2i", 0.3284, 0.9831, 0.2688], ["C", "2i", 0.3626, 0.511, 0.6124], ["C", "2i", 0.3713, 0.4838, 0.7964], ["C", "2i", 0.4288, 0.8184, 0.5669], ["H", "2i", -0.0008, 0.3743, 0.0515], ["H", "2i", 0.0934, 0.1214, 0.7905], ["H", "2i", 0.042, 0.3689, 0.6723], ["H", "2i", 0.0589, 0.6289, 0.5609], ["H", "2i", 0.1037, 0.8497, 0.1217], ["H", "2i", 0.1721, 0.0116, 0.4019], ["H", "2i", 0.2081, 0.1926, 0.3415], ["H", "2i", 0.2354, 0.7198, 0.6818], ["H", "2i", 0.2275, 0.4637, 0.2267], ["H", "2i", 0.2596, 0.4114, 0.8454], ["H", "2i", 0.3029, 0.4153, 0.0109], ["H", "2i", 0.301, 0.2728, 0.6745], ["H", "2i", 0.3117, 0.4327, 0.5378], ["H", "2i", 0.3152, 0.6315, 0.1574], ["H", "2i", 0.3226, 0.9161, 0.5545], ["H", "2i", 0.3422, 0.6133, 0.8069], ["H", "2i", 0.3591, 0.8607, 0.2882], ["H", "2i", 0.4248, 0.9013, 0.0418], ["H", "2i", 0.4217, 0.4488, 0.3682], ["H", "2i", 0.4585, 0.7694, 0.4934], ["H", "2i", 0.5014, 0.0477, 0.2413], ["O", "2i", 0.1232, 0.8334, 0.8268], ["O", "2i", 0.493, 0.1891, 0.9808], ["N", "2i", 0.3465, 0.1067, 0.043]], "relaxed_in": "r²SCAN+rVV10", "starting_structure": "a measured one from the Crystallography Open Database"}, "values": {"refractive_index_at_long_wavelengths": 1.63, "electronic_permittivity": 2.66, "refractive_index_at_589_nm": 1.65, "refractive_index_at_589_nm_by_polarisation": {"at 54° from c": 1.57, "at 25° from b": 1.61, "at 33° from a": 1.77}, "birefringence_at_long_wavelengths": 0.179, "birefringence_at_589_nm": 0.205, "abbe_number": 41, "onset_of_direct_absorption_at_1_per_μm_eV": 4.8, "onset_above_band_gap_eV": 0.55, "onset_of_direct_absorption_at_10_per_μm_eV": 5.01, "direct_absorption_at_589_nm_per_μm": 0, "efficiency_of_an_ideal_solar_cell_0.5_μm_thick_by_direct_absorption_percent": 0.0}, "ground_state": {"method": "r²SCAN+rVV10", "program": "dft", "energy_above_hull_meV_per_atom": 152, "magnetic_order": "none"}, "notes_on_the_results": {"notes": ["Every transition is moved up by 1.31 eV, which makes the least direct gap 4.27 eV, as in HSE06. The band gap in HSE06 is 4.24 eV, and without phonons nothing is absorbed between the two.", "The transition across r²SCAN+rVV10's least direct gap, at the zone-boundary point k = (0.5, 0, 0), is forbidden or nearly so: its Kane energy 2|p|²/m is under 0.01 eV. The first transition at that point whose mean Kane energy is 1 eV or more lies 0.77 eV higher.", "Direct absorption that is under 1 per μm, but can still matter in a thick piece, begins at the least direct gap of 4.27 eV.", "Some polarisation reaches 1 per μm at 4.60 eV, and each has done so by 5.60 eV. But they don't all reach it at once until 6.08 eV.", "Up to 11 eV, the mean ε₂, smoothed by 0.1 eV, has peaks of 2.8 at 5.4 eV and 0.70 at 8.4 eV.", "The remaining notes are on the crystal's structure and ground state.", "Its volume ends 5% smaller than in the measured structure from which it began. The calculation leaves out thermal and zero-point expansion."]}, "run_times": {"this_property": ["HSE06 single point with band energies (72 atoms, 20 k-points, bands at 6 k-points): 26 s on 32 vCPUs (AMD EPYC).", "r²SCAN+rVV10 single point with independent-particle optics (72 atoms, 30 k-points, 238 bands, k·p interpolation between the k-points): 55 s on 16 vCPUs (AMD EPYC).", "r²SCAN+rVV10 single point with independent-particle optics (72 atoms, 30 k-points, 1 k-point for the optics, 95 empty bands): 31 s on 16 vCPUs (AMD EPYC).", "Together these used 37 vCPU-minutes."]}}